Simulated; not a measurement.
{"formula": "Ba2TmNbO6", "space_group": "Fm-3m", "property": "point defect", "of": {"defect": "F on O's site"}, "method": {"name": "HSE06 supercell at one k-point, with the atoms held where r²SCAN left them after a search in PBEsol, and corrected for its size", "program": "VASP 6.6.1, with our DFT code for the band gap and the permittivities, and pydefect 0.10.1 for the correction"}, "notes": ["Charges from +1 to −1 were calculated, in a supercell of 60 atoms whose images lie 10.3 Å apart. There, at one mean-value k-point, away from Γ, VASP relaxed nine defect structures with PBEsol, and then, with r²SCAN, the best at each charge that the defect held. A relaxation stops, often at its first step in the second functional, once it is predicted to gain under 4 meV more in the first or 8 meV in the second, and that gain is counted. One that runs out of steps may have up to 50 meV left. The size correction (after Kumagai and Oba) uses a static permittivity of 45.", "Only the nearest neighbours are listed, so longer bonds may be left out.", "In such a compound of Nb, HSE06's gap may be too wide as well as too narrow, and the levels' depths err with it.", "The remaining notes are on the crystal's structure and ground state.", "Tm is calculated as trivalent, with its 4f electrons held in the core, so their moment and levels are left out. Its PAW file is pslibrary's, regenerated with an added f projector that was set by agreement with VASP.", "Tm's empty 4f level may really lie below the conduction band, and narrow the gap.", "The gap in r²SCAN is usually too narrow, unless a real 4f level lies inside it."], "caution": "Some of these results are doubtful; see the notes after them.", "structure": {"cell": {"a": 8.396}, "sites": [["Ba", "8c", 0.25, 0.25, 0.25], ["Tm", "4a", 0, 0, 0], ["Nb", "4b", 0.5, 0.5, 0.5], ["O", "24e", 0.2622, 0, 0]], "relaxed_in": "r²SCAN", "starting_structure": "a calculated one from the Materials Project"}, "values": {"host_band_gap_eV": 4.5, "stable_charges": [1, 0], "further_charges_may_be_stable": true, "transition_levels": [{"charges": "+1/0", "above_valence_band_eV": 4.2, "below_conduction_band_eV": 0.3}]}, "ground_state": {"method": "r²SCAN", "program": "our DFT code", "energy_above_hull_meV_per_atom": 0, "magnetic_order_without_4f_moments": "none"}, "notes_on_the_results": {"notes": ["VASP then ran HSE06 on two of the defect's structures and on the perfect cell, with the atoms held. Those are the states that were stable in r²SCAN or might become so, and the hybrid hasn't tested any other charge. The valence-band top is the perfect cell's highest level, moved by r²SCAN's step from its k-point to the true top, and the gap of 4.5 eV is HSE06's by our DFT code. The 4f electrons of Tm are held in the core, so any band edge, level or trapping that they would bring is left out.", "As the Fermi level rises through the gap, the defect's charge goes from +1 to 0. (+1/0) lies 4.20 eV above the valence-band top and 0.30 eV below the conduction-band bottom. No negative state was found to be stable in the gap (but no starting structure put a second electron into the first one's distortion).", "Counting from the valence-band top, the study from r²SCAN's energies, in the same gap, has (+1/0) at 3.95 eV. That study's energy at a charge of 0 isn't plain r²SCAN's, whose self-interaction tends to spread a carrier. The trapped electron's energy is taken from its orbital, as calculated in the same structure without that carrier.", "At a charge of +1, it has 1 Tm at 2.21 Å, 1 Nb at 2.25 Å and 1 Ba at 2.83 Å, where O had 1 Nb at 2.00 Å, 1 Tm at 2.20 Å and 1 Ba at 2.97 Å. At a charge of 0, with one unpaired electron and 81% of the atoms' spin on one Nb, it has 1 Tm at 2.18 Å and 1 Nb at 2.22 Å, where O had 1 Nb at 2.00 Å and 1 Tm at 2.20 Å.", "With self-interaction taken out, the study in r²SCAN traps an electron 0.55 eV from the conduction-band bottom, at a charge of 0. Methods can differ by half an eV or more on such a carrier, even on one structure.", "At a charge of −1 the extra electrons spread widely from each of the search's usual starting structures that settled in PBEsol, whose conduction band lies too low. So three distorted starting structures were relaxed again at a k-point where that band lies 0.10 eV higher. None gave a settled structure with those electrons localised in the gap. A DX centre isn't ruled out.", "Another form of this crystal is 1 meV per atom lower, so this one may be unstable to a distortion that this supercell can't hold."], "on_the_method": {"known_error": "Twenty donors' levels were 0.13 eV from measured ones on average, but the eight deeper than 0.1 eV were 0.3 off and the worst 1.2."}}, "run_times": {"this_property": ["Our DFT code, r²SCAN single point (10 atoms, 4×4×4 k-mesh): 6 s on 4 vCPUs (AMD EPYC).", "Our DFT code, HSE06 single point (10 atoms, 4×4×4 k-mesh): 11 s on 16 vCPUs (AMD EPYC).", "Our DFT code, r²SCAN single point with band energies (10 atoms, 5×5×5 k-mesh, bands at 4 k-points): 5 s on 4 vCPUs (AMD EPYC).", "Our DFT code, r²SCAN DFPT Γ-point phonons, permittivity and Born charges with their ground state (10 atoms, 4×4×4 k-mesh, 4×4×4 k-mesh for the field's response in a reduced basis, 8×8×8 k-mesh for the sum of the electric susceptibility): 3.4 min on 4 vCPUs (AMD EPYC).", "pydefect, finite-size charge corrections, 14 runs: 2 to 4 s each on 4 vCPUs (AMD EPYC), summing to 41 s.", "Its runs, timed or not, include those on the perfect crystal, and the semilocal search for the defect's structures."]}}